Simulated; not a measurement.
{"series": "The Co vacancy on CoSi2 (fluorite)", "what_changes": "the face", "about": "These values are gathered from the members' own records, and the series may have further members that aren't given here. A pair of members is compared in the methods that have both. The methods disagree on it if two put it in opposite orders, each by more than any stated margin, and it's otherwise too close to tell if one is within that margin. Signs are counted likewise. A percentage is null where the mean size is within the margin. Agreement between methods doesn't show that they're right.", "quantities": [{"quantity": "its migration barrier in the easiest direction, in eV", "methods_and_checks": ["Plane-wave DFT, on the structures of each member's meta-GGA, which began from a learned potential's search. PBEsol and RPBE are single points. A migration barrier is the highest saddle of the lowest route found on which the defect advances without end, over the lowest form that has the same atoms, which needn't lie on that route. The faces are bare and relaxed, and are ideal cuts unless a note says otherwise. A plane's energy here is the mean of an ideal cut's two sides, so a single face of another plane can be lower. This method missed its lab check. The main method differed from 11 measured barriers of a metal's own adatom, on faces of Al, Cu, Ir, Rh and W, by 22% on average (9 too high), and gave no value for 1 more. Our limit for passing is 20%. Vacancies, formation energies and compounds' faces are unchecked."], "members": [{"member": "(111)", "note": "Its cell has 81 sites. A limiting hop's elastic band was stopped when it had nearly converged, or the program doubted it. In r²SCAN the Co vacancy on (111) forms for under 0.15 eV, so in equilibrium this face wouldn't stay as it was cut. In r²SCAN the Si adatom on (111) forms for under 0.15 eV, so in equilibrium this face wouldn't stay as it was cut.", "r²SCAN": 1.28, "PBEsol": 1.35, "RPBE": 1.2}, {"member": "(311)", "note": "Its cell has 85 sites. In r²SCAN the Co vacancy on (311) rests at 0 K as Si vacancy, Co vacancy and Si adatom, which is 0.10 eV lower, and its barrier counts from there. From the route's own lowest form its barrier is 1.19 eV in r²SCAN. The potential's search left paths untried or unsettled that might be lower. On the potential it also had a lower form that was too wide, deep or tangled to be followed. Its lowest form, or one on its route, disturbs atoms half a cell apart, and so feels its own image. A larger cell could change its energies by more than in our tests. No wider cell was run, for its cost. In r²SCAN the Co vacancy on (311) forms for under 0.15 eV, so in equilibrium this face wouldn't stay as it was cut. In r²SCAN the Si adatom on (311) forms for under 0.15 eV, so in equilibrium this face wouldn't stay as it was cut.", "r²SCAN": 1.28, "PBEsol": 1.23, "RPBE": 1.05}, {"member": "(331)"}]}]}